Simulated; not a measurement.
{"material": "amorphous Y₀.₈Sc₀.₂O₀.₉₁N₀.₃₉ on 4H-SiC", "family": "amorphous insulators on GaN and silicon carbide", "design": {"channel": "4H-SiC", "host": "Y", "guest": "Sc", "share": 0.2, "nitrogen": 0.3}, "what": "one periodic stack of amorphous Y₀.₈Sc₀.₂O₀.₉₁N₀.₃₉ and 4H-SiC(0001), with two interfaces", "formula": "Sc8Y33C120H24N19O45Si120", "method": "Quenched from the melt with the learned potential PET-MAD, and partly relaxed in r²SCAN with the channel's inner planes held. The barriers use this stack's line-up, HSE06 edges for the channel, and dielectric-dependent PBE0 edges for the vibrating glass. The channel is two mirrored halves, whose backs are capped with hydrogen and face each other across a gap.", "check_against_measurements": {"summary": "Barriers for holes were compared with 18 photoemission values from three groups, mostly of simple oxides on GaN. A change of insulator within one group's values was 0.63 eV off, against 1.03 eV for predicting no change, but among the metal oxides alone it was hardly better than predicting no change. Barriers for electrons failed the same check (1.6 eV off, no better than no change), and oxynitrides, the interface's own dipole and the other properties are unchecked.", "properties": {"barrier for holes": {"bar": "missed, with an error in a change of 0.63 eV, where 0.5 was allowed and predicting no change gives 1.03", "least_change_taken_as_resolved": "0.65 eV"}}, "failed": {"barrier for electrons": "an error in a change of 1.63 eV, against a bar of 0.50 and 1.60 for predicting no change"}}, "known_limit": "Against 12 measured cases on GaN and SiC, ten of this method's conduction edges were within about 0.8 eV, as often high as low. MgO's was about 3 eV too low, and that of an oxide of Al and Ti 1.5 eV too high. So a change in the barrier for electrons between insulators was no better than predicting none.", "caveats": ["By our own rule, a cell is partly crystallised if its cations' strongest Bragg peak is over half a perfect crystal's. Glassy ones have 0.15 to 0.4 of it, and some lie between.", "The hybrid's gaps of these glasses can miss those of real films by about 2 eV either way. Silica's is 9.9 eV against a measured 8.9 (Afanas'ev and Stesmans, 2000), and MgO's barriers on GaN are 2.3 eV for holes and 0.1 for electrons, against a measured 1.2 and 2.8 (Supardan and colleagues, 2019)."], "quench_ps": 13.8, "partly_crystallised": false, "strongest_bragg_peak_of_the_cations": 0.217, "barriers_ev": {"electrons": -1.078, "holes": 1.513}, "r2scan_gap_at_one_k_point_ev": 0.754, "largest_force_left_ev_angstrom": 0.441, "structure_from_learned_potential": {"lattice_angstrom": [[9.228, 5.328, 0.0], [-9.228, 5.328, 0.0], [0.0, 0.0, 46.488]], "sites_fractional": [["Si", 0.9963, 0.5011, 0.5897], ["Si", 0.1645, 0.8335, 0.5907], ["Si", 1.0, 0.0012, 0.5898], ["Si", 0.1685, 0.3386, 0.5915], ["Si", 0.3283, 0.6668, 0.5904], ["Si", 0.3284, 0.1644, 0.5889], ["Si", 0.5028, 0.5077, 0.5901], ["Si", 0.6688, 0.8396, 0.5917], ["Si", 0.4967, 0.9999, 0.589], ["Si", 0.6644, 0.3311, 0.5904], ["Si", 0.8324, 0.6701, 0.5891], ["Si", 0.8394, 0.1692, 0.5897], ["C", 0.1639, 0.6678, 0.5766], ["C", 0.3305, 0.9997, 0.5759], ["C", 0.1653, 0.1691, 0.5765], ["C", 0.3336, 0.5034, 0.5764], ["C", 0.4977, 0.8334, 0.5769], ["C", 0.4974, 0.3336, 0.577], ["C", 0.6681, 0.6722, 0.5759], ["C", 0.8348, 0.0015, 0.5761], ["C", 0.6673, 0.1658, 0.5765], ["C", 0.8297, 0.5, 0.5763], ["C", 0.0009, 0.8353, 0.5761], ["C", 0.002, 0.3375, 0.5762], ["Si", 0.1663, 0.6668, 0.5357], ["Si", 0.3326, 0.9998, 0.5353], ["Si", 0.1663, 0.1674, 0.5357], ["Si", 0.3333, 0.5007, 0.5358], ["Si", 0.4997, 0.8329, 0.5359], ["Si", 0.4995, 0.3335, 0.5358], ["Si", 0.6668, 0.668, 0.5356], ["Si", 0.8334, 0.9998, 0.5356], ["Si", 0.6669, 0.1665, 0.5357], ["Si", 0.8324, 0.4997, 0.5356], ["Si", 0.0002, 0.8338, 0.5355], ["Si", 0.0006, 0.3342, 0.5357], ["C", 0.1667, 0.5, 0.5219], ["C", 0.3333, 0.8333, 0.5219], ["C", 0.1667, 1.0, 0.5219], ["C", 0.3333, 0.3333, 0.5219], ["C", 0.5, 0.6667, 0.5219], ["C", 0.5, 0.1667, 0.5219], ["C", 0.6667, 0.5, 0.5219], ["C", 0.8333, 0.8333, 0.5219], ["C", 0.6667, 1.0, 0.5219], ["C", 0.8333, 0.3333, 0.5219], ["C", 0.0, 0.6667, 0.5219], ["C", 0.0, 0.1667, 0.5219], ["Si", 0.1667, 0.5, 0.4812], ["Si", 0.3333, 0.8333, 0.4812], ["Si", 0.1667, 1.0, 0.4812], ["Si", 0.3333, 0.3333, 0.4812], ["Si", 0.5, 0.6667, 0.4812], ["Si", 0.5, 0.1667, 0.4812], ["Si", 0.6667, 0.5, 0.4812], ["Si", 0.8333, 0.8333, 0.4812], ["Si", 0.6667, 1.0, 0.4812], ["Si", 0.8333, 0.3333, 0.4812], ["Si", 0.0, 0.6667, 0.4812], ["Si", 0.0, 0.1667, 0.4812], ["C", 0.1667, 0.6667, 0.4676], ["C", 0.3333, 0.0, 0.4676], ["C", 0.1667, 0.1667, 0.4676], ["C", 0.3333, 0.5, 0.4676], ["C", 0.5, 0.8333, 0.4676], ["C", 0.5, 0.3333, 0.4676], ["C", 0.6667, 0.6667, 0.4676], ["C", 0.8333, 0.0, 0.4676], ["C", 0.6667, 0.1667, 0.4676], ["C", 0.8333, 0.5, 0.4676], ["C", 0.0, 0.8333, 0.4676], ["C", 0.0, 0.3333, 0.4676], ["Si", 0.1667, 0.6667, 0.427], ["Si", 0.3333, 0.0, 0.427], ["Si", 0.1667, 0.1667, 0.427], ["Si", 0.3333, 0.5, 0.427], ["Si", 0.5, 0.8333, 0.427], ["Si", 0.5, 0.3333, 0.427], ["Si", 0.6667, 0.6667, 0.427], ["Si", 0.8333, 0.0, 0.427], ["Si", 0.6667, 0.1667, 0.427], ["Si", 0.8333, 0.5, 0.427], ["Si", 0.0, 0.8333, 0.427], ["Si", 0.0, 0.3333, 0.427], ["C", 1.0, 0.5, 0.4136], ["C", 0.1667, 0.8333, 0.4136], ["C", 0.0, 0.0, 0.4136], ["C", 0.1667, 0.3333, 0.4136], ["C", 0.3333, 0.6667, 0.4136], ["C", 0.3333, 0.1667, 0.4136], ["C", 0.5, 0.5, 0.4136], ["C", 0.6667, 0.8333, 0.4136], ["C", 0.5, 1.0, 0.4136], ["C", 0.6667, 0.3333, 0.4136], ["C", 0.8333, 0.6667, 0.4136], ["C", 0.8333, 0.1667, 0.4136], ["Si", 1.0, 0.5, 0.3728], ["Si", 0.1667, 0.8333, 0.3728], ["Si", 0.0, 0.0, 0.3728], ["Si", 0.1667, 0.3333, 0.3728], ["Si", 0.3333, 0.6667, 0.3728], ["Si", 0.3333, 0.1667, 0.3728], ["Si", 0.5, 0.5, 0.3728], ["Si", 0.6667, 0.8333, 0.3728], ["Si", 0.5, 1.0, 0.3728], ["Si", 0.6667, 0.3333, 0.3728], ["Si", 0.8333, 0.6667, 0.3728], ["Si", 0.8333, 0.1667, 0.3728], ["C", 0.1667, 0.6667, 0.3593], ["C", 0.3333, 0.0, 0.3593], ["C", 0.1667, 0.1667, 0.3593], ["C", 0.3333, 0.5, 0.3593], ["C", 0.5, 0.8333, 0.3593], ["C", 0.5, 0.3333, 0.3593], ["C", 0.6667, 0.6667, 0.3593], ["C", 0.8333, 0.0, 0.3593], ["C", 0.6667, 0.1667, 0.3593], ["C", 0.8333, 0.5, 0.3593], ["C", 0.0, 0.8333, 0.3593], ["C", 0.0, 0.3333, 0.3593], ["H", 0.1667, 0.6667, 0.3363], ["H", 0.3333, 0.0, 0.3363], ["H", 0.1667, 0.1667, 0.3363], ["H", 0.3333, 0.5, 0.3363], ["H", 0.5, 0.8333, 0.3363], ["H", 0.5, 0.3333, 0.3363], ["H", 0.6667, 0.6667, 0.3363], ["H", 0.8333, 0.0, 0.3363], ["H", 0.6667, 0.1667, 0.3363], ["H", 0.8333, 0.5, 0.3363], ["H", 0.0, 0.8333, 0.3363], ["H", 0.0, 0.3333, 0.3363], ["Si", 0.0041, 0.5059, 0.0002], ["Si", 0.1674, 0.8344, 0.0012], ["Si", 0.9966, 0.9961, 0.0006], ["Si", 0.1618, 0.336, 0.9994], ["Si", 0.3342, 0.6673, 0.0014], ["Si", 0.3327, 0.1665, 0.9993], ["Si", 0.4915, 0.4958, 0.0006], ["Si", 0.666, 0.8329, 0.0005], ["Si", 0.5038, 0.003, 0.9965], ["Si", 0.668, 0.3337, 0.9985], ["Si", 0.8297, 0.6623, 0.9985], ["Si", 0.8356, 0.1715, 0.9976], ["C", 0.1695, 0.6701, 0.0145], ["C", 0.3361, 0.0019, 0.0126], ["C", 0.1651, 0.1664, 0.0127], ["C", 0.3302, 0.4992, 0.0146], ["C", 0.5013, 0.8364, 0.013], ["C", 0.4995, 0.3328, 0.0127], ["C", 0.663, 0.6639, 0.0129], ["C", 0.8322, 0.0011, 0.013], ["C", 0.6666, 0.1671, 0.0124], ["C", 0.8327, 0.4998, 0.0132], ["C", 0.9973, 0.83, 0.0136], ["C", 0.9981, 0.3356, 0.0138], ["Si", 0.167, 0.667, 0.0546], ["Si", 0.3346, 0.0007, 0.0536], ["Si", 0.1665, 0.1667, 0.0537], ["Si", 0.3326, 0.4997, 0.0545], ["Si", 0.5006, 0.8348, 0.0538], ["Si", 0.5001, 0.333, 0.0538], ["Si", 0.6661, 0.6661, 0.0539], ["Si", 0.8331, 0.0007, 0.0538], ["Si", 0.6667, 0.1667, 0.0532], ["Si", 0.833, 0.4995, 0.0537], ["Si", 0.9993, 0.8324, 0.0541], ["Si", 0.9992, 0.3335, 0.0539], ["C", 0.1667, 0.5, 0.0676], ["C", 0.3333, 0.8333, 0.0676], ["C", 0.1667, 1.0, 0.0676], ["C", 0.3333, 0.3333, 0.0676], ["C", 0.5, 0.6667, 0.0676], ["C", 0.5, 0.1667, 0.0676], ["C", 0.6667, 0.5, 0.0676], ["C", 0.8333, 0.8333, 0.0676], ["C", 0.6667, 1.0, 0.0676], ["C", 0.8333, 0.3333, 0.0676], ["C", 0.0, 0.6667, 0.0676], ["C", 0.0, 0.1667, 0.0676], ["Si", 0.1667, 0.5, 0.1083], ["Si", 0.3333, 0.8333, 0.1083], ["Si", 0.1667, 1.0, 0.1083], ["Si", 0.3333, 0.3333, 0.1083], ["Si", 0.5, 0.6667, 0.1083], ["Si", 0.5, 0.1667, 0.1083], ["Si", 0.6667, 0.5, 0.1083], ["Si", 0.8333, 0.8333, 0.1083], ["Si", 0.6667, 1.0, 0.1083], ["Si", 0.8333, 0.3333, 0.1083], ["Si", 0.0, 0.6667, 0.1083], ["Si", 0.0, 0.1667, 0.1083], ["C", 0.1667, 0.6667, 0.1219], ["C", 0.3333, 0.0, 0.1219], ["C", 0.1667, 0.1667, 0.1219], ["C", 0.3333, 0.5, 0.1219], ["C", 0.5, 0.8333, 0.1219], ["C", 0.5, 0.3333, 0.1219], ["C", 0.6667, 0.6667, 0.1219], ["C", 0.8333, 0.0, 0.1219], ["C", 0.6667, 0.1667, 0.1219], ["C", 0.8333, 0.5, 0.1219], ["C", 0.0, 0.8333, 0.1219], ["C", 0.0, 0.3333, 0.1219], ["Si", 0.1667, 0.6667, 0.1625], ["Si", 0.3333, 0.0, 0.1625], ["Si", 0.1667, 0.1667, 0.1625], ["Si", 0.3333, 0.5, 0.1625], ["Si", 0.5, 0.8333, 0.1625], ["Si", 0.5, 0.3333, 0.1625], ["Si", 0.6667, 0.6667, 0.1625], ["Si", 0.8333, 0.0, 0.1625], ["Si", 0.6667, 0.1667, 0.1625], ["Si", 0.8333, 0.5, 0.1625], ["Si", 0.0, 0.8333, 0.1625], ["Si", 0.0, 0.3333, 0.1625], ["C", 1.0, 0.5, 0.1759], ["C", 0.1667, 0.8333, 0.1759], ["C", 0.0, 0.0, 0.1759], ["C", 0.1667, 0.3333, 0.1759], ["C", 0.3333, 0.6667, 0.1759], ["C", 0.3333, 0.1667, 0.1759], ["C", 0.5, 0.5, 0.1759], ["C", 0.6667, 0.8333, 0.1759], ["C", 0.5, 1.0, 0.1759], ["C", 0.6667, 0.3333, 0.1759], ["C", 0.8333, 0.6667, 0.1759], ["C", 0.8333, 0.1667, 0.1759], ["Si", 1.0, 0.5, 0.2166], ["Si", 0.1667, 0.8333, 0.2166], ["Si", 0.0, 0.0, 0.2166], ["Si", 0.1667, 0.3333, 0.2166], ["Si", 0.3333, 0.6667, 0.2166], ["Si", 0.3333, 0.1667, 0.2166], ["Si", 0.5, 0.5, 0.2166], ["Si", 0.6667, 0.8333, 0.2166], ["Si", 0.5, 1.0, 0.2166], ["Si", 0.6667, 0.3333, 0.2166], ["Si", 0.8333, 0.6667, 0.2166], ["Si", 0.8333, 0.1667, 0.2166], ["C", 0.1667, 0.6667, 0.2302], ["C", 0.3333, 0.0, 0.2302], ["C", 0.1667, 0.1667, 0.2302], ["C", 0.3333, 0.5, 0.2302], ["C", 0.5, 0.8333, 0.2302], ["C", 0.5, 0.3333, 0.2302], ["C", 0.6667, 0.6667, 0.2302], ["C", 0.8333, 0.0, 0.2302], ["C", 0.6667, 0.1667, 0.2302], ["C", 0.8333, 0.5, 0.2302], ["C", 0.0, 0.8333, 0.2302], ["C", 0.0, 0.3333, 0.2302], ["H", 0.1667, 0.6667, 0.2532], ["H", 0.3333, 0.0, 0.2532], ["H", 0.1667, 0.1667, 0.2532], ["H", 0.3333, 0.5, 0.2532], ["H", 0.5, 0.8333, 0.2532], ["H", 0.5, 0.3333, 0.2532], ["H", 0.6667, 0.6667, 0.2532], ["H", 0.8333, 0.0, 0.2532], ["H", 0.6667, 0.1667, 0.2532], ["H", 0.8333, 0.5, 0.2532], ["H", 0.0, 0.8333, 0.2532], ["H", 0.0, 0.3333, 0.2532], ["O", 0.6979, 0.3203, 0.9013], ["O", 0.0128, 0.7679, 0.7466], ["O", 0.9913, 0.5088, 0.6252], ["N", 0.1588, 0.3444, 0.9633], ["N", 0.9696, 0.3674, 0.7407], ["O", 0.8284, 0.9062, 0.8072], ["O", 0.6682, 0.3317, 0.9632], ["N", 0.8549, 0.6753, 0.69], ["Y", 0.1147, 0.2279, 0.8733], ["Y", 0.999, 0.648, 0.8215], ["O", 0.8506, 0.1715, 0.6245], ["Y", 0.2049, 0.4628, 0.7391], ["Y", 0.447, 0.2146, 0.8405], ["N", 0.3478, 0.9825, 0.9013], ["O", 0.3196, 0.1523, 0.6258], ["Y", 0.4574, 0.2096, 0.7138], ["Y", 0.1234, 0.5617, 0.8796], ["O", 0.2923, 0.3494, 0.9079], ["Y", 0.1532, 0.1676, 0.9405], ["O", 0.8688, 0.3508, 0.6788], ["O", 0.9937, 0.9835, 0.9654], ["Sc", 0.8698, 0.803, 0.7733], ["O", 0.9497, 0.028, 0.6867], ["O", 0.8933, 0.4566, 0.8503], ["Y", 0.133, 0.4825, 0.6548], ["Y", 0.8207, 0.5115, 0.6537], ["N", 0.2209, 0.6746, 0.7182], ["Y", 0.4569, 0.8305, 0.7105], ["O", 0.914, 0.1349, 0.8467], ["Sc", 0.4887, 0.3413, 0.643], ["Y", 0.8369, 0.3613, 0.775], ["O", 0.5814, 0.1206, 0.847], ["Y", 0.8403, 0.8398, 0.655], ["O", 0.173, 0.8408, 0.6262], ["O", 0.0388, 0.008, 0.9032], ["Y", 0.0008, 0.8136, 0.9381], ["O", 0.1691, 0.8366, 0.9656], ["Y", 0.9204, 0.2124, 0.7068], ["Y", 0.6406, 0.6441, 0.9401], ["O", 0.908, 0.7584, 0.8546], ["Y", 0.4962, 0.179, 0.9312], ["O", 0.3176, 0.6631, 0.6266], ["O", 0.7716, 0.1334, 0.7849], ["Sc", 0.7869, 0.2123, 0.8679], ["O", 0.7162, 0.4223, 0.7438], ["Y", 0.6238, 0.8791, 0.7863], ["Y", 0.7908, 0.5462, 0.8796], ["Sc", 0.3219, 0.9838, 0.6505], ["O", 0.4677, 0.8782, 0.7561], ["O", 0.0178, 0.5288, 0.9658], ["Y", 0.4518, 0.894, 0.8662], ["N", 0.514, 0.5201, 0.6267], ["O", 0.2032, 0.3563, 0.7868], ["O", 0.2326, 0.4533, 0.8546], ["O", 0.3388, 0.6665, 0.9663], ["O", 0.4703, 0.4892, 0.9649], ["O", 0.6494, 0.6439, 0.8919], ["Y", 0.951, 0.5698, 0.72], ["O", 0.0038, 0.999, 0.6254], ["N", 0.5057, 0.0013, 0.9587], ["N", 0.4093, 0.3704, 0.7389], ["O", 0.9982, 0.6535, 0.9049], ["Y", 0.7731, 0.8715, 0.8539], ["Y", 0.1357, 0.1697, 0.6567], ["O", 0.4977, 0.0269, 0.6852], ["Y", 0.8762, 0.3715, 0.937], ["O", 0.8421, 0.6802, 0.6243], ["N", 0.1717, 0.3449, 0.6281], ["O", 0.815, 0.6002, 0.7932], ["Y", 0.6806, 0.1469, 0.6495], ["Sc", 0.4398, 0.5817, 0.8745], ["Y", 0.0751, 0.962, 0.7191], ["O", 0.5767, 0.3899, 0.6822], ["N", 0.8388, 0.1778, 0.961], ["Sc", 0.2735, 0.2112, 0.7675], ["Sc", 0.4977, 0.6805, 0.645], ["O", 0.6644, 0.8262, 0.9645], ["Y", 0.3184, 0.8158, 0.9357], ["O", 0.4846, 0.0025, 0.6247], ["N", 0.0323, 0.0519, 0.7587], ["Y", 0.2758, 0.564, 0.8135], ["Y", 0.1422, 0.9092, 0.8731], ["O", 0.2213, 0.1185, 0.8503], ["O", 0.2633, 0.0875, 0.6826], ["N", 0.6568, 0.3212, 0.6275], ["Y", 0.9724, 0.1443, 0.7961], ["O", 0.6913, 0.9991, 0.8869], ["N", 0.352, 0.664, 0.903], ["Y", 0.6295, 0.585, 0.7107], ["O", 0.1371, 0.3413, 0.6921], ["O", 0.293, 0.0465, 0.7439], ["Sc", 0.3042, 0.498, 0.9396], ["N", 0.6699, 0.848, 0.6285], ["Y", 0.6962, 0.9994, 0.936], ["Y", 0.591, 0.484, 0.775], ["O", 0.3333, 0.1673, 0.9635], ["N", 0.8197, 0.6583, 0.9617], ["O", 0.9736, 0.3221, 0.8959], ["N", 0.2084, 0.7543, 0.8493], ["O", 0.4439, 0.2747, 0.7977], ["N", 0.1229, 0.6013, 0.7874], ["Y", 0.2321, 0.8041, 0.7594], ["N", 0.5195, 0.7389, 0.8381], ["O", 0.5468, 0.7095, 0.688], ["N", 0.6619, 0.7166, 0.7582]]}, "structure_after_r2scan": {"lattice_angstrom": [[9.228, 5.328, 0.0], [-9.228, 5.328, 0.0], [0.0, 0.0, 46.488]], "sites_fractional": [["Si", 0.9976, 0.4998, 0.5889], ["Si", 0.1609, 0.8294, 0.5891], ["Si", 0.9994, 0.999, 0.5899], ["Si", 0.1676, 0.3354, 0.5912], ["Si", 0.329, 0.6648, 0.5902], ["Si", 0.3277, 0.1634, 0.5882], ["Si", 0.5019, 0.5055, 0.5907], ["Si", 0.6681, 0.8375, 0.5915], ["Si", 0.4949, 0.9957, 0.5886], ["Si", 0.6644, 0.3272, 0.5909], ["Si", 0.8316, 0.6688, 0.589], ["Si", 0.8405, 0.168, 0.5894], ["C", 0.1648, 0.6661, 0.5761], ["C", 0.3297, 0.9978, 0.5759], ["C", 0.1643, 0.1665, 0.5763], ["C", 0.3335, 0.5013, 0.5766], ["C", 0.4975, 0.8313, 0.5768], ["C", 0.4981, 0.3322, 0.5774], ["C", 0.6667, 0.67, 0.5761], ["C", 0.8346, 0.9999, 0.5762], ["C", 0.6664, 0.1625, 0.5768], ["C", 0.8294, 0.4983, 0.5766], ["C", 0.9988, 0.8334, 0.5757], ["C", 0.0019, 0.3358, 0.5759], ["Si", 0.1665, 0.6664, 0.5354], ["Si", 0.3325, 0.9994, 0.5351], ["Si", 0.1659, 0.1668, 0.5355], ["Si", 0.3333, 0.5003, 0.5359], ["Si", 0.4997, 0.8325, 0.5357], ["Si", 0.4997, 0.3335, 0.5359], ["Si", 0.6665, 0.6675, 0.5357], ["Si", 0.8335, 0.9994, 0.5356], ["Si", 0.6669, 0.166, 0.5357], ["Si", 0.8321, 0.4993, 0.5356], ["Si", 0.9996, 0.8334, 0.5353], ["Si", 0.0007, 0.3338, 0.5355], ["C", 0.1667, 0.5, 0.5219], ["C", 0.3333, 0.8333, 0.5219], ["C", 0.1667, 1.0, 0.5219], ["C", 0.3333, 0.3333, 0.5219], ["C", 0.5, 0.6667, 0.5219], ["C", 0.5, 0.1667, 0.5219], ["C", 0.6667, 0.5, 0.5219], ["C", 0.8333, 0.8333, 0.5219], ["C", 0.6667, 1.0, 0.5219], ["C", 0.8333, 0.3333, 0.5219], ["C", 0.0, 0.6667, 0.5219], ["C", 0.0, 0.1667, 0.5219], ["Si", 0.1667, 0.5, 0.4812], ["Si", 0.3333, 0.8333, 0.4812], ["Si", 0.1667, 1.0, 0.4812], ["Si", 0.3333, 0.3333, 0.4812], ["Si", 0.5, 0.6667, 0.4812], ["Si", 0.5, 0.1667, 0.4812], ["Si", 0.6667, 0.5, 0.4812], ["Si", 0.8333, 0.8333, 0.4812], ["Si", 0.6667, 1.0, 0.4812], ["Si", 0.8333, 0.3333, 0.4812], ["Si", 0.0, 0.6667, 0.4812], ["Si", 0.0, 0.1667, 0.4812], ["C", 0.1667, 0.6667, 0.4676], ["C", 0.3333, 0.0, 0.4676], ["C", 0.1667, 0.1667, 0.4676], ["C", 0.3333, 0.5, 0.4676], ["C", 0.5, 0.8333, 0.4676], ["C", 0.5, 0.3333, 0.4676], ["C", 0.6667, 0.6667, 0.4676], ["C", 0.8333, 0.0, 0.4676], ["C", 0.6667, 0.1667, 0.4676], ["C", 0.8333, 0.5, 0.4676], ["C", 0.0, 0.8333, 0.4676], ["C", 0.0, 0.3333, 0.4676], ["Si", 0.1667, 0.6667, 0.427], ["Si", 0.3333, 0.0, 0.427], ["Si", 0.1667, 0.1667, 0.427], ["Si", 0.3333, 0.5, 0.427], ["Si", 0.5, 0.8333, 0.427], ["Si", 0.5, 0.3333, 0.427], ["Si", 0.6667, 0.6667, 0.427], ["Si", 0.8333, 0.0, 0.427], ["Si", 0.6667, 0.1667, 0.427], ["Si", 0.8333, 0.5, 0.427], ["Si", 0.0, 0.8333, 0.427], ["Si", 0.0, 0.3333, 0.427], ["C", 1.0, 0.5, 0.4136], ["C", 0.1667, 0.8333, 0.4136], ["C", 0.0, 0.0, 0.4136], ["C", 0.1667, 0.3333, 0.4136], ["C", 0.3333, 0.6667, 0.4136], ["C", 0.3333, 0.1667, 0.4136], ["C", 0.5, 0.5, 0.4136], ["C", 0.6667, 0.8333, 0.4136], ["C", 0.5, 1.0, 0.4136], ["C", 0.6667, 0.3333, 0.4136], ["C", 0.8333, 0.6667, 0.4136], ["C", 0.8333, 0.1667, 0.4136], ["Si", 1.0, 0.5, 0.3728], ["Si", 0.1667, 0.8333, 0.3728], ["Si", 0.0, 0.0, 0.3728], ["Si", 0.1667, 0.3333, 0.3728], ["Si", 0.3333, 0.6667, 0.3728], ["Si", 0.3333, 0.1667, 0.3728], ["Si", 0.5, 0.5, 0.3728], ["Si", 0.6667, 0.8333, 0.3728], ["Si", 0.5, 1.0, 0.3728], ["Si", 0.6667, 0.3333, 0.3728], ["Si", 0.8333, 0.6667, 0.3728], ["Si", 0.8333, 0.1667, 0.3728], ["C", 0.1667, 0.6667, 0.3593], ["C", 0.3333, 0.0, 0.3593], ["C", 0.1667, 0.1667, 0.3593], ["C", 0.3333, 0.5, 0.3593], ["C", 0.5, 0.8333, 0.3593], ["C", 0.5, 0.3333, 0.3593], ["C", 0.6667, 0.6667, 0.3593], ["C", 0.8333, 0.0, 0.3593], ["C", 0.6667, 0.1667, 0.3593], ["C", 0.8333, 0.5, 0.3593], ["C", 0.0, 0.8333, 0.3593], ["C", 0.0, 0.3333, 0.3593], ["H", 0.1667, 0.6667, 0.3363], ["H", 0.3333, 0.0, 0.3363], ["H", 0.1667, 0.1667, 0.3363], ["H", 0.3333, 0.5, 0.3363], ["H", 0.5, 0.8333, 0.3363], ["H", 0.5, 0.3333, 0.3363], ["H", 0.6667, 0.6667, 0.3363], ["H", 0.8333, 0.0, 0.3363], ["H", 0.6667, 0.1667, 0.3363], ["H", 0.8333, 0.5, 0.3363], ["H", 0.0, 0.8333, 0.3363], ["H", 0.0, 0.3333, 0.3363], ["Si", 0.0045, 0.5059, 0.0004], ["Si", 0.1699, 0.8343, 0.0014], ["Si", 0.9983, 0.9962, 0.0004], ["Si", 0.1623, 0.3366, 0.9989], ["Si", 0.335, 0.6671, 0.0012], ["Si", 0.3353, 0.1662, 0.9994], ["Si", 0.4932, 0.4951, 0.001], ["Si", 0.6666, 0.8303, 0.0004], ["Si", 0.5042, 0.0015, 0.9971], ["Si", 0.6711, 0.3335, 0.9985], ["Si", 0.8317, 0.6617, 0.9984], ["Si", 0.8352, 0.1673, 0.9982], ["C", 0.1705, 0.6694, 0.0144], ["C", 0.3372, 0.0017, 0.0128], ["C", 0.1669, 0.1672, 0.0121], ["C", 0.331, 0.4989, 0.0142], ["C", 0.5023, 0.835, 0.0129], ["C", 0.5017, 0.3324, 0.0125], ["C", 0.6646, 0.6628, 0.0128], ["C", 0.8332, 0.9986, 0.0129], ["C", 0.6678, 0.1662, 0.0124], ["C", 0.8339, 0.4996, 0.0132], ["C", 0.9994, 0.8303, 0.0132], ["C", 0.9985, 0.3347, 0.0134], ["Si", 0.1672, 0.6669, 0.0546], ["Si", 0.3348, 0.0006, 0.0538], ["Si", 0.1667, 0.167, 0.0536], ["Si", 0.3324, 0.4995, 0.0544], ["Si", 0.5006, 0.8343, 0.0538], ["Si", 0.5005, 0.3329, 0.0538], ["Si", 0.6664, 0.6658, 0.0539], ["Si", 0.8331, 0.0, 0.0538], ["Si", 0.6668, 0.1665, 0.0533], ["Si", 0.8331, 0.4996, 0.0538], ["Si", 0.9994, 0.8322, 0.054], ["Si", 0.9993, 0.3333, 0.0538], ["C", 0.1667, 0.5, 0.0676], ["C", 0.3333, 0.8333, 0.0676], ["C", 0.1667, 1.0, 0.0676], ["C", 0.3333, 0.3333, 0.0676], ["C", 0.5, 0.6667, 0.0676], ["C", 0.5, 0.1667, 0.0676], ["C", 0.6667, 0.5, 0.0676], ["C", 0.8333, 0.8333, 0.0676], ["C", 0.6667, 1.0, 0.0676], ["C", 0.8333, 0.3333, 0.0676], ["C", 0.0, 0.6667, 0.0676], ["C", 0.0, 0.1667, 0.0676], ["Si", 0.1667, 0.5, 0.1083], ["Si", 0.3333, 0.8333, 0.1083], ["Si", 0.1667, 1.0, 0.1083], ["Si", 0.3333, 0.3333, 0.1083], ["Si", 0.5, 0.6667, 0.1083], ["Si", 0.5, 0.1667, 0.1083], ["Si", 0.6667, 0.5, 0.1083], ["Si", 0.8333, 0.8333, 0.1083], ["Si", 0.6667, 1.0, 0.1083], ["Si", 0.8333, 0.3333, 0.1083], ["Si", 0.0, 0.6667, 0.1083], ["Si", 0.0, 0.1667, 0.1083], ["C", 0.1667, 0.6667, 0.1219], ["C", 0.3333, 0.0, 0.1219], ["C", 0.1667, 0.1667, 0.1219], ["C", 0.3333, 0.5, 0.1219], ["C", 0.5, 0.8333, 0.1219], ["C", 0.5, 0.3333, 0.1219], ["C", 0.6667, 0.6667, 0.1219], ["C", 0.8333, 0.0, 0.1219], ["C", 0.6667, 0.1667, 0.1219], ["C", 0.8333, 0.5, 0.1219], ["C", 0.0, 0.8333, 0.1219], ["C", 0.0, 0.3333, 0.1219], ["Si", 0.1667, 0.6667, 0.1625], ["Si", 0.3333, 0.0, 0.1625], ["Si", 0.1667, 0.1667, 0.1625], ["Si", 0.3333, 0.5, 0.1625], ["Si", 0.5, 0.8333, 0.1625], ["Si", 0.5, 0.3333, 0.1625], ["Si", 0.6667, 0.6667, 0.1625], ["Si", 0.8333, 0.0, 0.1625], ["Si", 0.6667, 0.1667, 0.1625], ["Si", 0.8333, 0.5, 0.1625], ["Si", 0.0, 0.8333, 0.1625], ["Si", 0.0, 0.3333, 0.1625], ["C", 1.0, 0.5, 0.1759], ["C", 0.1667, 0.8333, 0.1759], ["C", 0.0, 0.0, 0.1759], ["C", 0.1667, 0.3333, 0.1759], ["C", 0.3333, 0.6667, 0.1759], ["C", 0.3333, 0.1667, 0.1759], ["C", 0.5, 0.5, 0.1759], ["C", 0.6667, 0.8333, 0.1759], ["C", 0.5, 1.0, 0.1759], ["C", 0.6667, 0.3333, 0.1759], ["C", 0.8333, 0.6667, 0.1759], ["C", 0.8333, 0.1667, 0.1759], ["Si", 1.0, 0.5, 0.2166], ["Si", 0.1667, 0.8333, 0.2166], ["Si", 0.0, 0.0, 0.2166], ["Si", 0.1667, 0.3333, 0.2166], ["Si", 0.3333, 0.6667, 0.2166], ["Si", 0.3333, 0.1667, 0.2166], ["Si", 0.5, 0.5, 0.2166], ["Si", 0.6667, 0.8333, 0.2166], ["Si", 0.5, 1.0, 0.2166], ["Si", 0.6667, 0.3333, 0.2166], ["Si", 0.8333, 0.6667, 0.2166], ["Si", 0.8333, 0.1667, 0.2166], ["C", 0.1667, 0.6667, 0.2302], ["C", 0.3333, 0.0, 0.2302], ["C", 0.1667, 0.1667, 0.2302], ["C", 0.3333, 0.5, 0.2302], ["C", 0.5, 0.8333, 0.2302], ["C", 0.5, 0.3333, 0.2302], ["C", 0.6667, 0.6667, 0.2302], ["C", 0.8333, 0.0, 0.2302], ["C", 0.6667, 0.1667, 0.2302], ["C", 0.8333, 0.5, 0.2302], ["C", 0.0, 0.8333, 0.2302], ["C", 0.0, 0.3333, 0.2302], ["H", 0.1667, 0.6667, 0.2532], ["H", 0.3333, 0.0, 0.2532], ["H", 0.1667, 0.1667, 0.2532], ["H", 0.3333, 0.5, 0.2532], ["H", 0.5, 0.8333, 0.2532], ["H", 0.5, 0.3333, 0.2532], ["H", 0.6667, 0.6667, 0.2532], ["H", 0.8333, 0.0, 0.2532], ["H", 0.6667, 0.1667, 0.2532], ["H", 0.8333, 0.5, 0.2532], ["H", 0.0, 0.8333, 0.2532], ["H", 0.0, 0.3333, 0.2532], ["O", 0.7199, 0.3156, 0.9005], ["O", 0.0327, 0.7696, 0.7444], ["O", 0.9969, 0.5061, 0.6242], ["N", 0.158, 0.3465, 0.9621], ["N", 0.9837, 0.3612, 0.7387], ["O", 0.8541, 0.9112, 0.808], ["O", 0.6778, 0.333, 0.9629], ["N", 0.8716, 0.6743, 0.6885], ["Y", 0.1392, 0.2302, 0.873], ["Y", 0.0153, 0.655, 0.822], ["O", 0.854, 0.1724, 0.6244], ["Y", 0.2207, 0.4471, 0.7351], ["Y", 0.4729, 0.2063, 0.8415], ["N", 0.3765, 0.99, 0.8998], ["O", 0.3186, 0.1505, 0.6251], ["Y", 0.4797, 0.2124, 0.715], ["Y", 0.1448, 0.5631, 0.8783], ["O", 0.3124, 0.3583, 0.9073], ["Y", 0.16, 0.1702, 0.9407], ["O", 0.9143, 0.3957, 0.6799], ["O", 0.9992, 0.9865, 0.9648], ["Sc", 0.8911, 0.813, 0.7725], ["O", 0.9625, 0.0286, 0.6878], ["O", 0.9177, 0.4681, 0.8513], ["Y", 0.1367, 0.4795, 0.6541], ["Y", 0.8282, 0.5101, 0.6518], ["N", 0.2788, 0.679, 0.7195], ["Y", 0.5298, 0.83, 0.7201], ["O", 0.9373, 0.1354, 0.8472], ["Sc", 0.4923, 0.3363, 0.6434], ["Y", 0.8743, 0.3759, 0.7748], ["O", 0.6071, 0.1135, 0.8456], ["Y", 0.8387, 0.8368, 0.6563], ["O", 0.1599, 0.8308, 0.6248], ["O", 0.0604, 0.0143, 0.9023], ["Y", 0.0089, 0.8168, 0.9391], ["O", 0.1765, 0.8387, 0.9656], ["Y", 0.9055, 0.2082, 0.7041], ["Y", 0.6443, 0.6351, 0.9398], ["O", 0.9291, 0.7601, 0.8564], ["Y", 0.5083, 0.1814, 0.9328], ["O", 0.3225, 0.6622, 0.6265], ["O", 0.801, 0.1457, 0.7869], ["Sc", 0.8075, 0.2072, 0.8691], ["O", 0.7463, 0.4445, 0.7433], ["Y", 0.6479, 0.8949, 0.7924], ["Y", 0.8268, 0.5544, 0.883], ["Sc", 0.3079, 0.9767, 0.6466], ["O", 0.476, 0.8647, 0.7649], ["O", 0.017, 0.5279, 0.9658], ["Y", 0.4733, 0.8915, 0.8667], ["N", 0.5117, 0.5155, 0.6276], ["O", 0.2255, 0.359, 0.7866], ["O", 0.2556, 0.458, 0.8528], ["O", 0.3386, 0.6666, 0.9657], ["O", 0.4725, 0.4882, 0.9649], ["O", 0.656, 0.6158, 0.8914], ["Y", 0.9627, 0.565, 0.7175], ["O", 0.0037, 0.9965, 0.6257], ["N", 0.5064, 0.9997, 0.9591], ["N", 0.4295, 0.3664, 0.7399], ["O", 0.041, 0.6766, 0.9051], ["Y", 0.801, 0.8761, 0.8545], ["Y", 0.1405, 0.1681, 0.6566], ["O", 0.6432, 0.0583, 0.697], ["Y", 0.8956, 0.36, 0.938], ["O", 0.8394, 0.6798, 0.6241], ["N", 0.1697, 0.3367, 0.6277], ["O", 0.8328, 0.6176, 0.7939], ["Y", 0.6758, 0.1162, 0.6484], ["Sc", 0.4551, 0.5806, 0.8749], ["Y", 0.0979, 0.9704, 0.7198], ["O", 0.5856, 0.3855, 0.6822], ["N", 0.838, 0.1656, 0.9613], ["Sc", 0.3004, 0.2123, 0.7694], ["Sc", 0.5016, 0.6805, 0.6463], ["O", 0.6642, 0.8194, 0.9641], ["Y", 0.3218, 0.8162, 0.9354], ["O", 0.4781, 0.9915, 0.6252], ["N", 0.0619, 0.0527, 0.7609], ["Y", 0.2921, 0.5693, 0.8114], ["Y", 0.1668, 0.9109, 0.8741], ["O", 0.2486, 0.1211, 0.8501], ["O", 0.2902, 0.0865, 0.6821], ["N", 0.6557, 0.31, 0.628], ["Y", 0.9995, 0.1505, 0.797], ["O", 0.7134, 0.9982, 0.8875], ["N", 0.3747, 0.672, 0.9022], ["Y", 0.6553, 0.5812, 0.7103], ["O", 0.1472, 0.3361, 0.6907], ["O", 0.3179, 0.0465, 0.744], ["Sc", 0.3127, 0.5012, 0.9402], ["N", 0.668, 0.8487, 0.6284], ["Y", 0.6924, 0.9902, 0.9366], ["Y", 0.6136, 0.4953, 0.7751], ["O", 0.3386, 0.1674, 0.9632], ["N", 0.8249, 0.6588, 0.9611], ["O", 0.9992, 0.3256, 0.8954], ["N", 0.2301, 0.7574, 0.8482], ["O", 0.4775, 0.2925, 0.8004], ["N", 0.1204, 0.5877, 0.7872], ["Y", 0.248, 0.7935, 0.7578], ["N", 0.5474, 0.7463, 0.8381], ["O", 0.5969, 0.7216, 0.6866], ["N", 0.6799, 0.7334, 0.7558]]}, "definitions": "The barrier for holes is the channel's valence edge less the insulator's, and that for electrons is the insulator's conduction edge less the channel's. By our own rule, the glass's valence edge passes over one filled level for every 20 anions, which in oxides usually puts it 0.2 to 0.7 eV under the highest, and with nitrogen can put it further. Its conduction edge passes over up to as many empty levels that are spread over fewer than ten atoms.", "run_times": ["r²SCAN and HSE06 on the channel's crystal (8 atoms): 8 s on 16 vCPUs (Intel Xeon).", "melt, quench and vibrations of the glass with PET-MAD, 6 runs (104 atoms): 663 to 1,874 s each on 4 vCPUs (AMD EPYC, Intel Xeon).", "r²SCAN relaxation of the glass in the DFT code, 6 runs (104 atoms): 215 to 1,528 s each on 16 vCPUs (Intel Xeon).", "levels of the glass in the DFT code, once with HSE06 and twice with dielectric-dependent PBE0, 6 runs (104 atoms): 352 to 509 s each on 16 vCPUs (Intel Xeon).", "melt and quench of the insulator on the channel with PET-MAD, 10 runs (273 atoms): 1,063 to 1,274 s each on 16 vCPUs (AMD EPYC, Intel Xeon).", "r²SCAN relaxation of the stack in the DFT code, 10 runs (369 atoms): 383 to 581 s each on 16 vCPUs (Intel Xeon)."]}